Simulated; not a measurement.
{"formula": "Ir3Te4Se2", "space_group": "C2/m", "property": "plasma frequency and Fermi velocity", "method": {"name": "r²SCAN", "program": "The DFT code and BoltzTraP2 26.3.1", "known_error": "In our tests on 28 metals, its plasma frequencies missed the measured ones by 13% in the median and were mostly too high, most of all in the magnets Fe and FeSn, at 1.7 and 2.6 times the measured."}, "notes": ["BoltzTraP2 interpolated the bands from 757 irreducible k-points. The sums over the Fermi surface are at 300 K, without spin–orbit coupling. The plasma frequency is Drude's, unscreened. All electrons are taken to have one mean free path λ, which isn't calculated. Correlations that make electrons heavier are left out."], "values": {"plasma_frequency_eV": 1.8, "rms_fermi_velocity_1e5_m_per_s": 4.02, "resistivity_times_mean_free_path_1e-16_ohm_m2": 64.5, "lowest_plasma_frequency_eV": 1.04, "highest_plasma_frequency_eV": 2.33, "resistivity_times_mean_free_path_along_best_axis_1e-16_ohm_m2": 39.2, "resistivity_times_mean_free_path_along_worst_axis_1e-16_ohm_m2": 167}, "structure": {"cell": {"a": 19.572, "b": 3.942, "c": 5.279, "beta": 92.43}, "sites": [["Ir", "2a", 0, 0, 0], ["Ir", "4i", 0.341, 0, 0.5138], ["Te", "4i", 0.2201, 0, 0.7408], ["Te", "4i", 0.4547, 0, 0.2789], ["Se", "4i", 0.1191, 0, 0.2138]], "relaxed_in": "r²SCAN", "starting_structure": "a calculated one, made by putting other elements into a structure from the Materials Project or the Crystallography Open Database and relaxing it with the learned potential PET-OMat"}, "ground_state": {"method": "r²SCAN", "program": "dft", "energy_above_hull_meV_per_atom": 0, "magnetic_order": "none"}, "notes_on_the_results": {"notes": ["The plasma frequency is 2.33 eV along b, 1.79 at 31° from [10−1] and 1.04 at 28° from [101], with a root mean square of 1.80. On their own k-mesh, these sums have 0.17 states per eV and atom at the Fermi level.", "The resistivity times λ is 39.2 × 10⁻¹⁶ Ω m² along b, 66.7 at 32° from [10−1] and 167 at 28° from [101], with a harmonic mean of 64.5."]}, "run_times": {"this_property": ["r²SCAN single point with band energies, 5 runs (9 atoms, 240 k-points): from 13 s (bands at 112 k-points) to 30 s (bands at 757 k-points) on 16 vCPUs (AMD EPYC), summing to 1.7 min.", "BoltzTraP2, band interpolation and Boltzmann transport, 3 runs (9 atoms, 2 bands): from 2 s (305 irreducible k-points) to 3 s (757 irreducible k-points) on 4 vCPUs (Intel Xeon), summing to 8 s.", "Together these used 28 vCPU-minutes."]}}